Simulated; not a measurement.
{"formula": "Rb2Ce2NpS6", "space_group": "C2/m", "property": "magnetic ground state among collinear orders", "method": {"name": "r²SCAN+rVV10", "program": "dft", "known_error": "On compounds of Ce, Yb and the actinides in our tests, it told rightly whether a magnet has a net moment or is an antiferromagnet in 29 of 41, and gave moments to 30 of 43 that have no magnetic order."}, "notes": ["The moments are spins alone, and a site's is that within a sphere whose radius is about 0.4 of its atom's shortest bond.", "A label such as S1 counts that element's sites, in the structure's order.", "The values with spin–orbit coupling rest on a further run, with no atom moved and the spins started along c. All the others leave it out. A small change in Ce's spin doesn't show that the coupling matters little.", "r²SCAN leaves the 4f electron of trivalent Ce at the Fermi level, which can make an insulator a metal. A partly filled 4f shell has several states in r²SCAN, and a calculation can end in one that is up to 0.1 eV per atom above the lowest.", "A partly filled 5f shell has several states in r²SCAN, and a calculation can end in one that is up to 0.1 eV per atom above the lowest, with another gap and another ranking of the magnetic orders.", "The moments on neptunium are the spins alone, without the orbital moment, which opposes the spin and is usually as large or larger. The real moments on neptunium, and their order, may be quite different, or they may vanish.", "r²SCAN puts the filled 5f levels of neptunium too high and the empty ones too low, so the real gap may be much wider than r²SCAN's.", "The moment on Ce is the spin alone, without the orbital moment, which opposes the spin and is usually larger."], "caution": "Some of these results are doubtful; see the notes after them.", "structure": {"cell": {"a": 7.214, "b": 12.405, "c": 8.067, "beta": 107.55}, "sites": [["Rb", "4g", 0, 0.1704, 0], ["Ce", "4h", 0, 0.3343, 0.5], ["Np", "2c", 0, 0, 0.5], ["S", "4i", 0.2517, 0, 0.309], ["S", "8j", 0.2234, 0.1612, 0.6903]], "relaxed_in": "r²SCAN+rVV10", "starting_structure": "a calculated one from the Alexandria database"}, "values": {"magnetic_order": "ferromagnetic", "kind_of_order_is_decided_in_this_method": false, "net_moment_μB_per_formula_unit": 5.0, "magnetisation_T": 0.17, "site_moments_μB": {"Ce": 0.95, "Np": 3.0, "S1": -0.04, "S2": -0.04}, "with_spin_orbit": {"sizes_of_spin_moments_μB": {"Ce": 0.93, "Np": 2.85}, "net_spin_moment_μB_per_formula_unit": 4.85}, "without_it_on_the_same_k_points": {"sizes_of_spin_moments_μB": {"Ce": 0.95, "Np": 3.0}, "net_spin_moment_μB_per_formula_unit": 5.0}, "list_of_orders": [{"order": "parallel spins with another filling of the orbitals", "energy_meV_per_magnetic_atom": -64}, {"order": "spins opposed in none of the Np–Np pairs at 7.18 Å, none of the Ce–Np pairs at 4.15 Å and all at 8.05 Å", "energy_meV_per_magnetic_atom": -64}, {"order": "spins opposed in half of the Np–Np pairs at 7.18 Å, 1/3 of the Ce–Np pairs at 4.15 Å and half at 8.05 Å", "energy_meV_per_magnetic_atom": -60}, {"order": "spins opposed in all of the Np–Np pairs at 7.18 Å, 1/3 of the Ce–Np pairs at 4.15 Å and none at 8.05 Å", "energy_meV_per_magnetic_atom": -60}, {"order": "Ce opposed to Np (spins opposed in none of the Np–Np pairs at 7.18 Å, all of the Ce–Np pairs at 4.15 Å and all at 8.05 Å)", "energy_meV_per_magnetic_atom": -52}, {"order": "parallel spins", "energy_meV_per_magnetic_atom": 0}]}, "ground_state": {"method": "r²SCAN+rVV10", "program": "dft", "energy_above_hull_meV_per_atom": 28}, "notes_on_the_results": {"notes": ["By their coarse meshes of k-points, the list's energies can be several meV off.", "The magnetic order is undecided, since the lowest states are too close to rank with confidence. One of them has opposed spins and no net moment, and the values are for another.", "This is the lowest state found from 11 collinear starts. The list's distances and energies, per Ce or Np atom, are from rougher runs with fewer k-points, on the structure relaxed from parallel spins. With the full k-points, and relaxed only where that promised a gain, the best other state lies within 0.1 meV per Ce or Np atom of it. The list leaves out further states, from −57 up.", "Started afresh as the opposed orders were, parallel spins lie at −64 meV per Ce or Np atom too, with another filling of the orbitals. So the differences from parallel spins in the list aren't couplings of the spins, and the order is in doubt."]}}